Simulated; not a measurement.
{"formula": "MoIrSi", "space_group": "Pnma", "property": "magnetic ordering temperature, exchange couplings and magnons", "method": {"name": "r²SCAN linear response, with a classical Monte Carlo", "program": "The DFT code and UppASD 6.0.2"}, "notes": ["The spins are turned slightly, with all the electrons free to relax, and the energy is mapped on E = −Σ J e·e over pairs of unit vectors, so a positive J favours parallel spins.", "The Curie–Weiss temperature is much rougher than an ordering temperature, and can have the wrong sign where couplings compete.", "A coupling's neighbours are the number of such pairs that an atom of its first site has, on average.", "The values leave out spin–orbit coupling.", "The remaining notes are on the crystal's structure and ground state.", "r²SCAN can give a metal moments that are too large, or that the real one lacks, and can choose the wrong order."], "caution": "Some of these results are doubtful; see the notes after them.", "structure": {"cell": {"a": 6.226, "b": 3.848, "c": 7.099}, "sites": [["Mo", "4c", 0.0267, 0.25, 0.1699], ["Ir", "4c", 0.1455, 0.25, 0.5636], ["Si", "4c", 0.262, 0.25, 0.8785]], "relaxed_in": "r²SCAN", "starting_structure": "a calculated one from the Open Quantum Materials Database"}, "values": {"neel_temperature_K": 93, "mean_field_temperature_K": 163, "curie_weiss_temperature_K": 102, "model_keeps_the_order": true, "magnon_bandwidth_meV": 159, "fastest_magnon_speed_km_per_s": 21, "mean_spins_with_what_they_induce_μB": {"Mo": 0.81}, "chief_couplings": [{"pair": "Mo–Mo", "distance_Å": 3.1, "neighbours": 2, "spins": "parallel", "J_meV": 5.4}, {"pair": "Mo–Mo", "distance_Å": 3.31, "neighbours": 2, "spins": "opposed", "J_meV": -5.3}, {"pair": "Mo–Mo", "distance_Å": 3.85, "neighbours": 2, "spins": "parallel", "J_meV": 11.0}, {"pair": "Mo–Mo", "distance_Å": 4.9, "neighbours": 4, "spins": "opposed", "J_meV": 1.4}, {"pair": "Mo–Mo", "distance_Å": 5.08, "neighbours": 4, "spins": "opposed", "J_meV": 0.46}, {"pair": "Mo–Mo", "distance_Å": 5.08, "neighbours": 2, "spins": "parallel", "J_meV": 0.11}, {"pair": "Mo–Mo", "distance_Å": 5.31, "neighbours": 4, "spins": "opposed", "J_meV": -0.7}, {"pair": "Mo–Mo", "distance_Å": 7.7, "neighbours": 2, "spins": "parallel", "J_meV": 1.3}]}, "ground_state": {"method": "r²SCAN", "program": "dft", "energy_above_hull_meV_per_atom": 0, "magnetic_order": "antiferromagnetic"}, "notes_on_the_results": {"notes": ["In this calculation it is a metal.", "All of one atom's couplings add up to: Mo +42.1 meV. In such a sum each counts as positive where it favours this order. The model fades them out between 12 and 24 Å, and each sum is of the faded ones, though the chief couplings are given whole. In the model, parallel spins lie 7.8 meV per spin above this order, with the structure held.", "In the model this order is stable against every small turn, so no spiral, canting or other order lies lower.", "Moments this small change their size as they turn, which the model leaves out, so the temperatures may be wrong by a factor of two or more. Couplings that oppose this order cancel 31% of those that favour it. The Monte Carlo's figure is sensitive to errors in that share.", "The magnons are from linear spin-wave theory without anisotropy. The long waves' speed in the slowest direction couldn't be settled. The higher magnons would be broadened by the electrons' spin flips. The model holds these small moments at a fixed size, so its magnons may be far off.", "The response is on a k-mesh of 512 points, with a smearing of 0.1 eV.", "A metal's distant couplings converge slowly. In our test on 142 metals of up to 16 atoms, by the force theorem, a k-mesh 1.5 times as fine, with the couplings faded out by 36 Å, changed the mean-field temperature by a median 1%. It changed those stiffnesses and magnon speeds that we would give as values by a median 3%, and one in ten by over 14%, and it reversed the order's stability against small turns in 9 of the metals."]}, "run_times": {"this_property": ["r²SCAN single point (12 atoms, 90 k-points, spin-polarised, light settings): 17 s on 4 vCPUs (AMD EPYC).", "r²SCAN single point with exchange couplings (12 atoms, 512 k-points, spin-polarised): 6.8 min on 16 vCPUs (Intel Xeon).", "UppASD, classical Heisenberg Monte Carlo temperature scan with the model's ground state and spin waves (4 spins and 2,732 couplings per cell, supercells of some thousands of spins): 4.5 min on 4 vCPUs (AMD EPYC).", "Together these used 2.1 vCPU-hours."]}}